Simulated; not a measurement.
{"formula": "Li4Cr3V3O12", "space_group": "P-1", "property": "relaxed structure and formation energy", "method": {"name": "r²SCAN+U (U = 1 eV on Cr and 1 eV on V)", "program": "dft", "known_error": "On oxides and halides with a U in our tests, it missed measured formation enthalpies by 0.03 eV per atom and volumes by 1% on average. Its competing phases and elements may have used any of our builds. Put on one zero, their energies agreed within 0.13 meV per atom in nine of ten, but about one magnetic run in fifty ended in another state."}, "notes": ["A learned potential took the relaxation's first steps, and DFT finished it. No distortion of lower symmetry was looked for, except any that an order of spins or orbitals brings, so the crystal may be unstable against one.", "The hull is built from a list of measured and predicted phases of these elements, in the same method. Most of those were relaxed by a learned potential and then loosely by DFT, which in a few left the potential's cell as it was.", "The energies of the metals with a U, and of O₂, F₂ and Cl₂, each have a shift that is fitted to measured formation enthalpies.", "A label such as Li1 counts that element's sites, in the structure's order.", "The formation energy is relative to bcc Li, Cr's fitted energy, V's fitted energy and O₂'s fitted energy.", "In our tests on oxides, the gap in r²SCAN with a U missed measured ones by 0.5 eV on average, and was about as often too wide as too narrow.", "r²SCAN+U can choose the wrong magnetic order, or give one to a crystal that really has none."], "caution": "Some of these results are doubtful; see the notes after them.", "values": {"formation_energy_eV_per_atom": -2.397, "energy_above_hull_meV_per_atom": 61, "band_gap_eV": 0.88, "gap_is_direct": true, "least_direct_gap_eV": 0.88, "density_g_per_cm3": 4.15, "volume_Å3_per_atom": 9.6, "magnetic_order": "ferrimagnetic", "kind_of_order_is_decided_in_this_method": false, "net_moment_μB_per_formula_unit": 1.0, "dimensions_of_bonding": 3, "is_polar": false, "nearest_neighbours_Å": {"V–O": 1.88, "Cr–O": 1.95, "Li–O": 2.08}, "neighbours": {"Li1 and Li2": "6 O at 2.08 to 2.21 Å [LiO₆ octahedron, angles 81 to 99°]", "Cr1 and Cr2": "6 O at 1.95 to 2.01 Å [CrO₆ octahedron, angles 82 to 98°]", "V1": "6 O (2 at 1.95, 2 at 1.99 and 2 at 2.07 Å) [VO₆ octahedron, angles 84 to 96°]", "V2": "6 O at 1.88 to 2.00 Å [VO₆ octahedron, angles 82 to 97°]", "O1, O2 and O4": "2 Cr at 1.95 to 2.00 Å, 1 V at 1.95 to 1.99 Å and 2 Li at 2.08 to 2.18 Å", "O3, O5 and O6": "2 V at 1.88 to 2.07 Å, 1 Cr at 1.99 to 2.01 Å and 2 Li at 2.13 to 2.21 Å"}, "shortest_distances_of_other_pairs_Å": {"V–V": 2.83, "Cr–V": 2.83, "Cr–Cr": 2.85, "Li–Li": 2.86, "Li–Cr": 2.93, "Li–V": 2.94}, "lowest_mixture_of_other_formulas": [{"formula": "Li3VO4", "space_group": "Pmn2_1", "share_of_atoms": 0.364, "formation_energy_eV_per_atom": -2.5, "structure_is_from": "the Materials Project"}, {"formula": "Cr2O3", "space_group": "R-3c", "share_of_atoms": 0.227, "formation_energy_eV_per_atom": -2.375, "structure_is_from": "the Materials Project"}, {"formula": "V2O3", "space_group": "C2/c", "share_of_atoms": 0.227, "formation_energy_eV_per_atom": -2.517, "structure_is_from": "the Materials Project"}, {"formula": "LiCrO2", "space_group": "R-3m", "share_of_atoms": 0.182, "formation_energy_eV_per_atom": -2.41, "structure_is_from": "the Materials Project"}], "energy_above_that_mixture_meV_per_atom": 61}, "structure": {"cell": {"a": 5.044, "b": 5.899, "c": 7.681, "alpha": 77.89, "beta": 76.82, "gamma": 73.98}, "sites": [["Li", "2i", 0.0043, 0.1721, 0.3299], ["Li", "2i", 0.5025, 0.3337, 0.1647], ["Cr", "1a", 0, 0, 0], ["Cr", "2i", 0.0026, 0.3298, 0.6701], ["V", "1h", 0.5, 0.5, 0.5], ["V", "2i", 0.4925, 0.1707, 0.8266], ["O", "2i", 0.2336, 0.3638, 0.4221], ["O", "2i", 0.2391, 0.0158, 0.7609], ["O", "2i", 0.2583, 0.8231, 0.3967], ["O", "2i", 0.2547, 0.6937, 0.0916], ["O", "2i", 0.2621, 0.4839, 0.7391], ["O", "2i", 0.2735, 0.1407, 0.0699]], "relaxed_in": "r²SCAN+U (U = 1 eV on Cr and 1 eV on V)", "before_relaxation": {"source": "a calculated one from the Materials Project", "space_group": "P-1", "cell": {"a": 5.175, "b": 6.003, "c": 7.877, "alpha": 78.17, "beta": 77.92, "gamma": 72.89}, "sites": [["Li", "2i", 0.0041, 0.166, 0.335], ["Li", "2i", 0.4982, 0.334, 0.1651], ["Cr", "1a", 0, 0, 0], ["Cr", "2i", 0.0041, 0.3308, 0.6672], ["V", "1h", 0.5, 0.5, 0.5], ["V", "2i", 0.4986, 0.17, 0.8261], ["O", "2i", 0.2349, 0.3618, 0.4246], ["O", "2i", 0.2413, 0.0159, 0.7676], ["O", "2i", 0.2499, 0.817, 0.4031], ["O", "2i", 0.2519, 0.6904, 0.0975], ["O", "2i", 0.2706, 0.4729, 0.7453], ["O", "2i", 0.2749, 0.1312, 0.0783]]}}, "notes_on_the_results": {"notes": ["Through its 6 O, Li1 shares edges with 3 Li, 4 Cr and 2 V, and corners with 6 V. Through its 6 O, Li2 shares edges with 3 Li, 2 Cr and 4 V, and corners with 6 Cr. Through its 6 O, each Cr shares edges with 4 Li, 2 Cr and 4 V, and corners with 4 Li. Through its 6 O, each V shares edges with 4 Li, 4 Cr and 2 V, and corners with 4 Li.", "No other structure of this formula was found to lie lower.", "The magnetic order is undecided, since the lowest states are too close to rank with confidence.", "Occupations of the d shells' natural orbitals, out of 1 for each spin, with U = 1 eV on Cr and 1 eV on V: Cr1, majority 0.98 × 2, 0.97, 0.34, 0.30 and minority 0.26, 0.24, 0.11, 0.10, 0.09; Cr2, majority 0.98 × 3, 0.31 × 2 and minority 0.25, 0.24, 0.11, 0.10 × 2; V1, majority 0.98, 0.80, 0.31, 0.24, 0.16 and minority 0.26, 0.23, 0.13, 0.10, 0.09; V2, majority 0.98, 0.37, 0.33, 0.27, 0.22 and minority 0.31, 0.29, 0.16 × 2, 0.12.", "The electrons with a U may settle in several states, and this is the lowest that a search found in this cell.", "The band gap is direct, at the zone-boundary point k = (0.5, 0, 0.5). Both edges of the gap belong to the majority spin. The valence bands are as high at the zone-boundary point k = (0, 0.5, 0.5), to within 0.01 eV. The conduction bands are as low at a point near k = (0.44, 0.05, 0.45), to within 0.01 eV. Here k is in the reciprocal axes of the conventional cell."]}, "run_times": {"relaxation_and_ground_state": ["The learned potential PET-OMat, first guess at the structure, which DFT may not use (22 atoms): 12 s on 4 vCPUs (AMD EPYC).", "r²SCAN+U single point, 56 runs (spin-polarised): from 6 s (22 atoms, 32 k-points, light settings) to 87 s (44 atoms, 112 k-points) on 16 vCPUs, summing to 27 min.", "r²SCAN+U single point (22 atoms, 60 k-points, light settings): 24 s on 4 vCPUs (Intel Xeon).", "r²SCAN+U search for the lowest filling of the orbitals, 2 runs (22 atoms, 12 k-points, spin-polarised, light settings): 43 s to 11 min each on 4 vCPUs (Intel Xeon).", "r²SCAN+U relaxation, 5 runs (spin-polarised): from 92 s (22 atoms, 96 k-points, 8 steps) to 3.4 min (22 atoms, 96 k-points, 15 steps) on 16 vCPUs (Intel Xeon), summing to 13 min.", "r²SCAN+U single point with band energies, 3 runs (22 atoms, 224 k-points, spin-polarised): from 45 s (bands at 15 k-points) to 65 s (bands at 300 k-points) on 16 vCPUs (Intel Xeon), summing to 2.9 min.", "Together these used 12 vCPU-hours."]}}